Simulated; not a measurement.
{"series": "Responses to fields and strains: Al0.75Sc0.25N with 4 X on cation sites, in a cell of 48 formula units, as a film at 0% strain", "what_changes": "the element X", "about": "These values are gathered from the members' own records, and the series may have further members that aren't given here. A pair of members is compared in the methods that have both. The methods disagree on it if two put it in opposite orders, each by more than any stated margin, and it's otherwise too close to tell if one is within that margin. Signs are counted likewise. A percentage is null where the mean size is within the margin. Agreement between methods doesn't show that they're right.", "quantities": [{"quantity": "the wurtzite phase's static permittivity along c", "methods_and_checks": ["DFT, for one domain at 0 K, from structures that the learned potential PET-MAD proposed. Each functional has its own relaxations. Against measurements, the static permittivity of stress-free cells in r²SCAN+rVV10 had errors of −35 to +15% (9 values) in AlN and its alloys."], "members": [{"member": "B", "r²SCAN+rVV10": 12.14, "r²SCAN": 12.16, "PBEsol": 13.02, "LDA": 12.81}, {"member": "Y", "r²SCAN+rVV10": 13.29, "r²SCAN": 13.32, "PBEsol": 14.24, "LDA": 14.0}, {"member": "La", "r²SCAN+rVV10": 14.72, "r²SCAN": 14.78, "PBEsol": 15.78, "LDA": 15.56}, {"member": "Ga", "r²SCAN+rVV10": 11.97, "r²SCAN": 11.99, "PBEsol": 12.76, "LDA": 12.51}], "agreement": {"margin": 0.05, "all methods": {"on_each_member's_sign": {"agree": 4, "disagree": 0}, "on_each_pair's_order": {"agree": 6, "disagree": 0}}, "r²SCAN against r²SCAN+rVV10": {"on_each_member's_sign": {"agree": 4, "disagree": 0}, "on_each_pair's_order": {"agree": 6, "disagree": 0}, "mean_difference": 0.0325, "mean_absolute_difference_as_percent_of_the_mean_size": 0.2, "mean_absolute_difference_in_changes_between_members_as_percent_of_their_mean_size": 1.4}, "PBEsol against r²SCAN+rVV10": {"on_each_member's_sign": {"agree": 4, "disagree": 0}, "on_each_pair's_order": {"agree": 6, "disagree": 0}, "mean_difference": 0.92, "mean_absolute_difference_as_percent_of_the_mean_size": 7.1, "mean_absolute_difference_in_changes_between_members_as_percent_of_their_mean_size": 9.4}, "LDA against r²SCAN+rVV10": {"on_each_member's_sign": {"agree": 4, "disagree": 0}, "on_each_pair's_order": {"agree": 6, "disagree": 0}, "mean_difference": 0.69, "mean_absolute_difference_as_percent_of_the_mean_size": 5.3, "mean_absolute_difference_in_changes_between_members_as_percent_of_their_mean_size": 10.0}}}, {"quantity": "the wurtzite phase's e33, in C/m²", "methods_and_checks": ["DFT, for one domain at 0 K, from structures that the learned potential PET-MAD proposed. Each functional has its own relaxations. Against measurements, the constants e of stress-free cells in r²SCAN+rVV10 had errors of −13 to +24% (14 values) in AlN and its alloys."], "members": [{"member": "B", "r²SCAN+rVV10": 2.24, "r²SCAN": 2.15, "PBEsol": 2.38, "LDA": 2.53}, {"member": "Y", "r²SCAN+rVV10": 2.38, "r²SCAN": 2.31, "PBEsol": 2.53, "LDA": 2.65}, {"member": "La", "r²SCAN+rVV10": 2.26, "r²SCAN": 2.2, "PBEsol": 2.44, "LDA": 2.54}, {"member": "Ga", "r²SCAN+rVV10": 2.12, "r²SCAN": 2.05, "PBEsol": 2.21, "LDA": 2.34}], "agreement": {"margin": 0.015, "all methods": {"on_each_member's_sign": {"agree": 4, "disagree": 0}, "on_each_pair's_order": {"agree": 5, "disagree": 0, "too_close_to_tell": 1}}, "r²SCAN against r²SCAN+rVV10": {"on_each_member's_sign": {"agree": 4, "disagree": 0}, "on_each_pair's_order": {"agree": 6, "disagree": 0}, "mean_difference": -0.0725, "mean_absolute_difference_as_percent_of_the_mean_size": 3.2, "mean_absolute_difference_in_changes_between_members_as_percent_of_their_mean_size": 11.3}, "PBEsol against r²SCAN+rVV10": {"on_each_member's_sign": {"agree": 4, "disagree": 0}, "on_each_pair's_order": {"agree": 6, "disagree": 0}, "mean_difference": 0.14, "mean_absolute_difference_as_percent_of_the_mean_size": 6.2, "mean_absolute_difference_in_changes_between_members_as_percent_of_their_mean_size": 35.0}, "LDA against r²SCAN+rVV10": {"on_each_member's_sign": {"agree": 4, "disagree": 0}, "on_each_pair's_order": {"agree": 5, "disagree": 0, "too_close_to_tell": 1}, "mean_difference": 0.265, "mean_absolute_difference_as_percent_of_the_mean_size": 11.8, "mean_absolute_difference_in_changes_between_members_as_percent_of_their_mean_size": 27.5}}}, {"quantity": "the wurtzite phase's d33 with its plane clamped, in pm/V", "methods_and_checks": ["DFT, for one domain at 0 K, from structures that the learned potential PET-MAD proposed. Each functional has its own relaxations. Against measurements, the constants d of stress-free cells in r²SCAN+rVV10 had errors of −22 to +28% (9 values) in AlN and its alloys."], "members": [{"member": "B", "r²SCAN+rVV10": 9.18, "r²SCAN": 8.69, "PBEsol": 10.82, "LDA": 11.3}, {"member": "Y", "r²SCAN+rVV10": 10.6, "r²SCAN": 10.25, "PBEsol": 12.61, "LDA": 12.75}, {"member": "La", "r²SCAN+rVV10": 9.66, "r²SCAN": 9.45, "PBEsol": 11.58, "LDA": 11.5}, {"member": "Ga", "r²SCAN+rVV10": 8.32, "r²SCAN": 7.97, "PBEsol": 9.51, "LDA": 9.76}], "agreement": {"margin": 0.05, "all methods": {"on_each_member's_sign": {"agree": 4, "disagree": 0}, "on_each_pair's_order": {"agree": 6, "disagree": 0}}, "r²SCAN against r²SCAN+rVV10": {"on_each_member's_sign": {"agree": 4, "disagree": 0}, "on_each_pair's_order": {"agree": 6, "disagree": 0}, "mean_difference": -0.35, "mean_absolute_difference_as_percent_of_the_mean_size": 3.7, "mean_absolute_difference_in_changes_between_members_as_percent_of_their_mean_size": 11.5}, "PBEsol against r²SCAN+rVV10": {"on_each_member's_sign": {"agree": 4, "disagree": 0}, "on_each_pair's_order": {"agree": 6, "disagree": 0}, "mean_difference": 1.69, "mean_absolute_difference_as_percent_of_the_mean_size": 17.9, "mean_absolute_difference_in_changes_between_members_as_percent_of_their_mean_size": 37.4}, "LDA against r²SCAN+rVV10": {"on_each_member's_sign": {"agree": 4, "disagree": 0}, "on_each_pair's_order": {"agree": 6, "disagree": 0}, "mean_difference": 1.89, "mean_absolute_difference_as_percent_of_the_mean_size": 20.0, "mean_absolute_difference_in_changes_between_members_as_percent_of_their_mean_size": 32.9}}}, {"quantity": "the wurtzite phase's thickness coupling kt², in %", "methods_and_checks": ["DFT, for one domain at 0 K, from structures that the learned potential PET-MAD proposed. Each functional has its own relaxations. Against measurements, the coupling of stress-free cells in r²SCAN+rVV10 had errors of −4 to +94% (7 values) in AlN and its alloys."], "members": [{"member": "B", "r²SCAN+rVV10": 16.1, "r²SCAN": 14.8, "PBEsol": 18.3, "LDA": 20.1}, {"member": "Y", "r²SCAN+rVV10": 17.6, "r²SCAN": 16.7, "PBEsol": 20.2, "LDA": 21.4}, {"member": "La", "r²SCAN+rVV10": 14.4, "r²SCAN": 13.7, "PBEsol": 16.8, "LDA": 17.5}, {"member": "Ga", "r²SCAN+rVV10": 14.3, "r²SCAN": 13.3, "PBEsol": 15.7, "LDA": 17.1}], "agreement": {"margin": 0.15, "all methods": {"on_each_member's_sign": {"agree": 4, "disagree": 0}, "on_each_pair's_order": {"agree": 5, "disagree": 0, "too_close_to_tell": 1}}, "r²SCAN against r²SCAN+rVV10": {"on_each_member's_sign": {"agree": 4, "disagree": 0}, "on_each_pair's_order": {"agree": 5, "disagree": 0, "too_close_to_tell": 1}, "mean_difference": -0.975, "mean_absolute_difference_as_percent_of_the_mean_size": 6.3, "mean_absolute_difference_in_changes_between_members_as_percent_of_their_mean_size": 16.4}, "PBEsol against r²SCAN+rVV10": {"on_each_member's_sign": {"agree": 4, "disagree": 0}, "on_each_pair's_order": {"agree": 5, "disagree": 0, "too_close_to_tell": 1}, "mean_difference": 2.15, "mean_absolute_difference_as_percent_of_the_mean_size": 13.8, "mean_absolute_difference_in_changes_between_members_as_percent_of_their_mean_size": 32.8}, "LDA against r²SCAN+rVV10": {"on_each_member's_sign": {"agree": 4, "disagree": 0}, "on_each_pair's_order": {"agree": 5, "disagree": 0, "too_close_to_tell": 1}, "mean_difference": 3.42, "mean_absolute_difference_as_percent_of_the_mean_size": 22.0, "mean_absolute_difference_in_changes_between_members_as_percent_of_their_mean_size": 37.1}}}, {"quantity": "the wurtzite phase's C33, in GPa", "methods_and_checks": ["DFT, for one domain at 0 K, from structures that the learned potential PET-MAD proposed. Each functional has its own relaxations. Against measurements, the stiffness of stress-free cells in r²SCAN+rVV10 had errors of −16 to +14% (19 values) in AlN and its alloys."], "members": [{"member": "B", "r²SCAN+rVV10": 244.0, "r²SCAN": 248.0, "PBEsol": 220.0, "LDA": 224.0}, {"member": "Y", "r²SCAN+rVV10": 224.0, "r²SCAN": 225.0, "PBEsol": 201.0, "LDA": 208.0}, {"member": "La", "r²SCAN+rVV10": 234.0, "r²SCAN": 233.0, "PBEsol": 211.0, "LDA": 221.0}, {"member": "Ga", "r²SCAN+rVV10": 255.0, "r²SCAN": 257.0, "PBEsol": 232.0, "LDA": 239.0}], "agreement": {"margin": 1.5, "all methods": {"on_each_member's_sign": {"agree": 4, "disagree": 0}, "on_each_pair's_order": {"agree": 6, "disagree": 0}}, "r²SCAN against r²SCAN+rVV10": {"on_each_member's_sign": {"agree": 4, "disagree": 0}, "on_each_pair's_order": {"agree": 6, "disagree": 0}, "mean_difference": 1.5, "mean_absolute_difference_as_percent_of_the_mean_size": 0.8, "mean_absolute_difference_in_changes_between_members_as_percent_of_their_mean_size": 15.5}, "PBEsol against r²SCAN+rVV10": {"on_each_member's_sign": {"agree": 4, "disagree": 0}, "on_each_pair's_order": {"agree": 6, "disagree": 0}, "mean_difference": -23.2, "mean_absolute_difference_as_percent_of_the_mean_size": 9.7, "mean_absolute_difference_in_changes_between_members_as_percent_of_their_mean_size": 2.9}, "LDA against r²SCAN+rVV10": {"on_each_member's_sign": {"agree": 4, "disagree": 0}, "on_each_pair's_order": {"agree": 6, "disagree": 0}, "mean_difference": -16.2, "mean_absolute_difference_as_percent_of_the_mean_size": 6.8, "mean_absolute_difference_in_changes_between_members_as_percent_of_their_mean_size": 20.4}}}]}